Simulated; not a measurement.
{"material": "amorphous Hf₃₆Nb₂₉Y₂₉Si₆ oxide", "nominal_atomic_percent": {"Hf": 12.0, "Nb": 9.67, "O": 66.67, "Si": 2.0, "Y": 9.67}, "how_its_cells_were_made": "The learned potential PET-MAD-S 1.6 cooled 6 melts of about 100 atoms (starting temperature 4300 to 4500 K) at 95 to 99 K/ps, with its pressure corrected to DFT's, to 45% of their starting temperature, and then to 300 K in a few ps. VASP, in r²SCAN+rVV10 without spin, then relaxed each glass's atoms and volume at 0 K. Springs kept the hot anions from pairing. So fast a quench leaves more disorder than a real glass has, and the composition may really crystallise or unmix.", "cell": "Number 2 of 6. One cell's values scatter about the glass's.", "atoms_in_the_cell": {"Hf": 12, "Nb": 10, "O": 68, "Si": 2, "Y": 10}, "structure": {"method": "A learned potential's quench, last relaxed in r²SCAN+rVV10 by our DFT code.", "cubic_cell_side_angstrom": 10.95, "positions_angstrom": {"Hf": [[1.94, 2.28, 1.44], [7.4, 3.78, 7.82], [10.57, 4.89, 0.55], [9.61, 6.54, 7.44], [4.39, 8.79, 5.7], [10.12, 1.74, 9.03], [10.17, 2.48, 3.15], [9.31, 9.59, 9.16], [4.42, 6.09, 8.67], [9.77, 8.43, 1.04], [7.15, 7.82, 3.1], [4.81, 3.0, 9.85]], "Nb": [[10.27, 9.84, 3.59], [8.55, 4.68, 4.53], [3.04, 5.54, 1.0], [0.66, 9.56, 6.44], [1.62, 10.18, 0.85], [4.94, 2.92, 2.14], [6.82, 8.1, 7.78], [1.3, 4.19, 9.03], [2.81, 3.47, 4.46], [1.98, 6.04, 6.16]], "O": [[6.36, 2.26, 8.66], [8.98, 2.84, 4.84], [9.66, 5.57, 5.66], [7.06, 0.37, 5.08], [10.23, 0.01, 7.9], [3.13, 9.96, 2.01], [2.74, 9.84, 5.98], [5.37, 6.88, 6.97], [6.97, 4.35, 5.98], [8.89, 2.38, 7.65], [0.73, 5.15, 7.38], [0.46, 5.91, 9.76], [5.82, 7.45, 9.42], [3.88, 2.18, 0.6], [8.58, 2.06, 1.8], [4.68, 10.43, 4.43], [7.65, 9.91, 7.98], [2.89, 4.05, 2.28], [9.75, 9.57, 5.47], [7.28, 5.96, 3.87], [3.34, 4.24, 8.84], [3.54, 6.96, 2.12], [8.28, 9.12, 10.92], [2.75, 9.23, 10.59], [6.39, 2.44, 0.41], [1.63, 5.22, 4.44], [10.54, 3.55, 9.85], [9.5, 10.33, 1.88], [1.08, 2.42, 8.27], [6.42, 7.37, 1.35], [3.41, 1.91, 3.05], [0.78, 0.42, 5.92], [8.63, 5.17, 8.48], [9.59, 4.53, 2.95], [5.74, 7.91, 4.46], [9.85, 0.67, 4.0], [5.29, 9.42, 7.38], [5.78, 10.36, 10.78], [0.61, 8.79, 2.0], [1.88, 4.07, 10.9], [1.08, 0.56, 2.37], [6.72, 3.84, 2.43], [1.14, 6.01, 1.53], [3.46, 4.7, 6.04], [0.03, 9.2, 10.5], [7.96, 7.39, 6.51], [1.12, 2.7, 3.85], [8.38, 4.28, 0.3], [1.45, 0.87, 10.86], [6.73, 9.86, 2.81], [9.19, 8.17, 3.12], [8.38, 7.61, 8.94], [4.72, 4.55, 0.59], [2.82, 6.95, 7.73], [3.31, 7.19, 5.02], [3.36, 6.64, 10.34], [0.81, 7.49, 5.83], [3.01, 2.04, 5.65], [4.67, 3.92, 3.88], [1.64, 9.82, 8.09], [5.89, 1.28, 2.76], [5.96, 4.74, 9.07], [8.91, 0.57, 10.08], [9.36, 6.54, 0.66], [10.57, 8.31, 7.92], [0.1, 3.09, 1.42], [4.01, 1.37, 8.91], [1.06, 9.38, 4.27]], "Si": [[7.61, 3.22, 1.22], [6.1, 0.06, 3.84]], "Y": [[7.42, 6.25, 10.57], [4.63, 8.76, 0.74], [2.5, 0.24, 4.14], [2.44, 0.89, 7.52], [8.96, 0.75, 6.0], [5.36, 5.7, 5.04], [1.54, 7.95, 9.3], [1.69, 7.3, 3.35], [5.83, 0.13, 8.8], [7.58, 0.15, 0.97]]}}, "density": {"method": "The volume that VASP's r²SCAN+rVV10 gave after the learned potential's quench.", "known_error": "It was 4% from the measured density (root mean square) in 45 oxide glasses and dense films.", "g_per_cm3": 6.46}, "thermal_conductivity": {"method": "Calculated by the harmonic theory of Allen and Feldman, in r²SCAN+rVV10 without spin, by our plane-wave PAW DFT code. That relaxed the cell's atoms again at its volume, to 0.003 eV/Å, and found its force constants by perturbation theory, at 500 eV and Γ. They were interpolated to 4×4×4 wavevectors, with the long-ranged forces of the Born charges. A mode's diffusivity sums its couplings to the others by the heat flux, and we gave that sum's delta function a Gaussian's standard deviation of 1.1 meV, which is four spacings of the lower half of the modes. The modes have Bose–Einstein statistics, and the structure is frozen at every temperature. Anharmonicity, the long free paths of sound waves, any electrons' heat and a film's interfaces are left out.", "known_error": "It usually reads low, and it failed its check on films. For about 55 bulk oxide glasses at room temperature, it gave a median 0.8 of the measured value, and 0.65 to 1.1 for eight in ten. About a quarter of those were measured as diffusivities, which we multiplied by our own heat capacities. For 19 oxide and nitride films the median was 0.8 too, but that range was 0.5 to 1.6, and it predicted the changes between one laboratory's films no better than assuming none. In–Zn and In–Ga–Zn oxides read 0.45 to 0.75, and no oxide of Hf or Zr could be checked. Other temperatures are nearly unchecked, and the cold values can be much lower still, as Si₃N₄'s was at 100 K.", "at_300_k_w_per_m_k": 0.793, "along_x_y_and_z_at_300_k_w_per_m_k": [0.805, 0.829, 0.746], "by_temperature_w_per_m_k": {"100 K": 0.396, "150 K": 0.547, "200 K": 0.658, "250 K": 0.737, "300 K": 0.793, "400 K": 0.864, "500 K": 0.903, "600 K": 0.926}}, "dielectric_response": {"method": "Perturbation theory in r²SCAN+rVV10 by our DFT code, on a shifted 2×2×2 mesh, with the ions' part from the harmonic modes at Γ. One soft mode can dominate that part in a cell.", "known_error": "These weren't themselves checked against measurements. In 356 oxide cells both constants were a median 2% above those of a method in VASP, whose static constant erred by about 25% against measured oxides. That one was 1.6 to 1.8 times too high for five of nine films with much La or Zr, and only 0.4 to 0.6 of the four highest measured constants, those of Nb₂O₅, SrTa₂O₆, LaLuO₃ and a bismuth borate.", "electronic_dielectric_constant": 4.32, "static_dielectric_constant": 21.0, "mean_born_charges_e": {"Hf": 4.97, "Nb": 5.68, "O": -2.4, "Si": 3.57, "Y": 3.98}}, "run_times": ["r²SCAN+rVV10 relaxation, perturbation theory with a field and Allen–Feldman sums in our DFT code (102 atoms): 798 s on 16 vCPUs (AMD EPYC)."]}